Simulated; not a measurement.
{"series": "Guests put into the same voids of amorphous W₄N, in which only the guest changes", "guest": "Zn", "host": "amorphous W₄N", "what": "One extra Zn atom, put in turn into each cell's roomiest void and the roomiest that lies 4.5 Å or more from that, and the lowest way that was found out of the place in which it comes to rest. That can be the site of a host atom, which it has pushed away. These are single hops, often uphill or with neighbours moving too, and not a path across the film.", "method": "Plane-wave PAW DFT in our DFT code, in neutral cells at the host's own lattice, with a Gaussian smearing of 0.1 eV and no vibrational terms. r²SCAN relaxed the atoms to about 0.025 eV/Å, and ran climbing-image elastic bands to 0.06, at the one k-point (¼, ¼, ¼) and without the program's default test that a top has only one unstable direction. Its energies are single points with a search for lower electronic states, on a shifted 2×2×2 mesh, with a smooth cutoff centred on 510 eV, and are extrapolated to no smearing. PBEsol and RPBE have the same structures, scaled to the host's volume in that functional, with no relaxation or search of their own, so a very low barrier can come out negative. They start from r²SCAN's state, or for a foreign guest from V to Ni afresh, with a moment on it.", "search": "The learned potential PET-MAD-S 1.6 let the guest fall, up to six times, to any lower state that it found within 2 Å or behind a barrier under 0.3 eV. It then pulled it in up to 16 directions until it rested in a well 2 Å or more away, and relaxed up to six of those paths. r²SCAN ran up to four of the lowest. From r²SCAN's start, another learned potential then made bands to up to 32 points around the guest, and r²SCAN ran up to three of the lowest. Where r²SCAN met a lower start, both searches proposed again from there, for up to six rounds in all. r²SCAN's lowest band from the last start that moves the guest 1.8 Å or more is given, with any that ends in a well preferred. In 1 of the voids a like guest's result pointed to a much lower path or site, so its path, or its whole structure with this guest in its place, was tried too, with more rounds from any lower start. ", "definitions": "The solution energy is the cell's with the guest, less the host's and that of an atom of the guest's element. Where the host relaxed to a lower state once the guest was taken out, that state is the reference (host_settled_by_eV). The barrier is the path's top over its start, and the top over the element is the sum of those two. Any settling of the glass along the path counts in its top and end. An element's reference is its crystal, relaxed in each functional: hexagonal close-packed Zn. A rate is (kT/h) exp(−barrier/kT), with that prefactor assumed, for a guest that is already at the start. It ignores the hop back, and so is no rate of diffusion. Neighbours lie within 0.45 Å of the sum of the two covalent radii. Charges and volumes are Bader's, and are null where the program warned of unstable basins at or beside the guest, and for Be, whose charges proved erratic. Moments are Hirshfeld's, and in a host that is otherwise no magnet a small one on the cell alone may be an artefact. atoms_near lists those within 3.6 Å of the guest, by their x, y and z from it in Å. band is at the one k-point, and gives each image's distance of the guest from its start in Å, and its energy in eV. Of the other bands, an unfinished one was usually stopped as too high, so its top is no saddle, and one to no well ends under 0.05 eV below its top. band's_warnings are the program's own codes. estimated_change_at_a_relaxed_volume_eV comes from the pressures and the bulk modulus, and isn't included in any value.", "lab_check": "This missed its check. It rests on three loose measurements of Cu's activation energy, with a mark of 25% on average. The last probably includes the energy of solution, and our mean top over the element is 58% under it. We found no value that we could use for amorphous Ta–N, Ta–Si–N, Ti–Si–N, W–N or a carbide. In 32 scored cases in metallic glasses the same barrier was on average 53% off, and too low in all. So these single hops' barriers and rates shouldn't be taken for those of long-range diffusion. No solution energy was checked.", "known_errors": "Sites differ, so in nitrides and carbides a case's mean solution energy has a standard error of about 0.24 eV (34% of its typical size), and its mean barrier one of 0.23 eV (18%). In other hosts those are 0.16 eV (26%) and 0.18 eV (16%). A missed path leaves a barrier too high, and a missed site leaves a solution energy too high and usually its barrier too low. A settling of the glass that no run exposed counts as binding, and leaves a solution energy too low. The later rounds of the search lowered the first round's top by over 0.1 eV in 161 of 791 voids. In 5% of hops the motion across the top is chiefly the host's, so the barrier of the guest's own step may differ. In 15 cases, a search twice as hard from another seed moved 90 solution energies by a mean of 0.24 eV (31% of their mean size): 22 down and 14 up by over 0.1 eV, and at worst by 2.0. It moved 88 barriers by a mean of 0.29 eV (22% of their mean size): 22 down and 24 up by over 0.1 eV, and at worst by 2.5. It moved those 15 cases' mean barriers by a mean of 0.16 eV (12% of their mean size). Going from the one k-point to the mesh moved 1309 barriers of voids and vacancies by a mean of 0.05 eV (5% of their mean size), and a 3×3×3 mesh then moved 16 voids' barriers by a mean of 0.02 eV (1% of their mean size). VASP's r²SCAN, on the same structures, differed from 23 barriers by a mean of 0.005 eV (0.5% of their mean size). The test of a top's order left 13 voids' barriers unchanged, 12 of them in metallic glasses. Three more, in trial cells of nitrides, gave no comparison, as the repeat found a lower start. No larger cell was tried.", "the_host": {"cells": "3 periodic cells with no surface, chosen from four or five for a low energy and no strong Bragg peak, though so small a cell can be partly ordered or demixed. Learned potentials quenched them from the melt (NEP89, under 1 GPa, at about 200 and 600 K/ps; PET-MAD-S 1.6 at about 1000 K/ps), with springs to keep hot anions from pairing. The learned PET-MAD-S 1.6 annealed each briefly and kept whichever of 550 or more local disturbances, swaps of unlike atoms among them, lowered it, and r²SCAN relaxed it to about zero stress. Such a glass can still settle further, and a deposited film can be more porous, less pure or crystalline.", "atoms_in_a_cell": {"N": 20, "W": 80}, "in_r²SCAN_without_spin": {"density_g_cm3": 17.42, "one_cell's_rough_bulk_modulus_GPa": 300, "states_at_the_Fermi_level_per_eV_and_atom": 0.53, "mean_Bader_charges_e": {"N": -1.56, "W": 0.39}}}, "over_the_voids": {"solution_energy_eV": {"count": 6, "mean": {"PBEsol": 0.55, "RPBE": 0.71}, "r²SCAN's_range": [1.98], "r²SCAN's_standard_error": 0.46, "methods'_agreement_beyond_0.05_eV": {"on_each_member's_sign": {"agree": 5, "disagree": 1}, "on_each_pair's_order": {"agree": 13, "disagree": 1, "too_close_to_tell": 1}}}, "barrier_eV": {"count": 6, "mean": {"r²SCAN": 2.2, "PBEsol": 2.09, "RPBE": 2.0}, "r²SCAN's_range": [1.42], "r²SCAN's_standard_error": 0.25, "methods'_agreement_beyond_0.05_eV": {"on_each_member's_sign": {"agree": 6, "disagree": 0}, "on_each_pair's_order": {"agree": 13, "disagree": 0, "too_close_to_tell": 2}}}, "top_over_the_element_eV": {"count": 6, "mean": {"r²SCAN": 2.81, "PBEsol": 2.64, "RPBE": 2.71}, "r²SCAN's_range": [4.9], "r²SCAN's_standard_error": 0.51, "methods'_agreement_beyond_0.05_eV": {"on_each_member's_sign": {"agree": 6, "disagree": 0}, "on_each_pair's_order": {"agree": 14, "disagree": 0, "too_close_to_tell": 1}}}}, "voids": [{"cell": 1, "solution_energy_eV": {"r²SCAN": 0.64, "PBEsol": 0.65, "RPBE": 0.68}, "barrier_eV": {"r²SCAN": 2.16, "PBEsol": 2.1, "RPBE": 1.98}, "top_over_the_element_eV": {"r²SCAN": 2.8, "PBEsol": 2.74, "RPBE": 2.66}, "end_over_start_eV": {"r²SCAN": 2.07, "PBEsol": 2.0, "RPBE": 1.93}, "log10_of_the_hop's_rate_per_s": {"100 °C": {"r²SCAN": -16.3, "PBEsol": -15.4, "RPBE": -13.9, "spread": 2.4}, "400 °C": {"r²SCAN": -3.0, "PBEsol": -2.5, "RPBE": -1.7, "spread": 1.3}}, "in_r²SCAN": {"start's_distance_from_the_void_Å": 0.9, "at_the_start": {"neighbours": {"W": {"count": 10, "shortest_Å": 2.45, "mean_Å": 2.71}}, "charge_e": -0.4, "volume_Å³": 12.4, "moment_μB": 0.0}, "host_atoms_displaced_over_1_Å_at_the_start": {"N": 1}, "rise_in_the_cell's_pressure_on_insertion_GPa": 2.69, "estimated_change_at_a_relaxed_volume_eV": {"solution_energy": -0.12, "barrier": -0.08}, "at_the_top": {"neighbours": {"W": {"count": 9, "shortest_Å": 2.41, "mean_Å": 2.66}}, "charge_e": -0.47, "volume_Å³": 12.8, "moment_μB": 0.0, "atoms_near": "W 1.90 -1.33 -0.65; W -2.06 0.99 -0.81; W 2.09 0.83 1.01; W -0.90 0.80 2.16; W -0.31 -1.16 -2.30; W -2.18 -1.46 0.02; W 1.49 1.17 -2.13; W -0.08 2.96 -0.71; W 1.50 -1.46 2.24; N 0.73 2.02 2.20; N -1.46 -2.64 -1.48; W -0.08 -3.43 -0.20"}, "moving_most_across_the_top": "the guest", "at_the_end": {"neighbours": {"W": {"count": 9, "shortest_Å": 2.4, "mean_Å": 2.63}}, "charge_e": -0.51, "volume_Å³": 12.4, "moment_μB": 0.0}, "jump_Å": 2.38, "neighbours_left_behind": 5, "other_atoms_that_moved_over_1_Å": ["N 1.5", "W 1.2"], "band": [[0.0, 0.0], [0.0, 0.94], [0.1, 0.24], [0.4, 0.56], [1.0, 1.73], [1.8, 2.05], [2.4, 1.9]], "other_bands'_tops_eV": ["2.90", "3.23 (unfinished)", "3.35 (unfinished)", "4.05 (unfinished)", "3.89 (unfinished)"], "moved_with_spin": false, "rise_in_the_cell's_pressure_from_start_to_top_GPa": 0.85}}, {"cell": 1, "took_the_site_of_a_host_atom": "W", "solution_energy_eV": {"r²SCAN": 1.98, "PBEsol": 2.07, "RPBE": 1.97}, "barrier_eV": {"PBEsol": 2.86, "RPBE": 2.68}, "top_over_the_element_eV": {"r²SCAN": 4.9, "PBEsol": 4.93, "RPBE": 4.65}, "end_over_start_eV": {"r²SCAN": -0.34, "PBEsol": -0.38, "RPBE": -0.35}, "log10_of_the_hop's_rate_per_s": {"100 °C": {"r²SCAN": -26.5, "PBEsol": -25.8, "RPBE": -23.4, "spread": 3.1}, "400 °C": {"r²SCAN": -8.7, "PBEsol": -8.3, "RPBE": -6.9, "spread": 1.8}}, "in_r²SCAN": {"start's_distance_from_the_void_Å": 2.4, "at_the_start": {"neighbours": {"N": {"count": 1, "shortest_Å": 2.13, "mean_Å": 2.13}, "W": {"count": 11, "shortest_Å": 2.62, "mean_Å": 2.87}}, "charge_e": 0.1, "volume_Å³": 12.2, "moment_μB": 0.0, "atoms_near": "N -0.40 2.10 -0.07; W -0.33 -0.33 -2.58; W -1.99 -0.98 1.52; W 0.41 -2.27 1.41; W 2.25 -0.17 1.60; W 1.63 2.20 0.44; W 2.46 -0.23 -1.35; W -1.46 -2.31 -0.80; W 0.48 2.15 -2.01; W 0.08 0.34 2.99; W -3.01 -0.18 -1.06; W -0.95 2.44 1.84; N -3.15 0.61 0.86; W 1.06 -3.11 -1.39"}, "host_atoms_displaced_over_1_Å_at_the_start": {"N": 2, "W": 2}, "rise_in_the_cell's_pressure_on_insertion_GPa": 2.84, "estimated_change_at_a_relaxed_volume_eV": {"solution_energy": -0.13, "barrier": -0.17}, "at_the_top": {"neighbours": {"N": {"count": 1, "shortest_Å": 2.0, "mean_Å": 2.0}, "W": {"count": 8, "shortest_Å": 2.43, "mean_Å": 2.78}}, "charge_e": 0.07, "volume_Å³": 12.6, "moment_μB": 0.0}, "moving_most_across_the_top": "N, 2.0 Å from the guest", "at_the_end": {"neighbours": {"N": {"count": 1, "shortest_Å": 2.26, "mean_Å": 2.26}, "W": {"count": 10, "shortest_Å": 2.55, "mean_Å": 2.88}}, "charge_e": 0.09, "volume_Å³": 12.7, "moment_μB": 0.0}, "jump_Å": 2.64, "neighbours_left_behind": 7, "other_atoms_that_moved_over_1_Å": ["W 2.5"], "band": [[0.0, 0.0], [0.3, 0.84], [0.7, 2.69], [0.9, 2.88], [1.3, 2.43], [1.3, 1.66], [1.4, 2.53], [1.7, 2.74], [2.0, 2.32], [2.7, 1.09], [2.6, -0.33]], "other_bands'_tops_eV": ["3.30", "3.38", "3.45 (unfinished)", "3.78 (unfinished)"], "moved_with_spin": false, "rise_in_the_cell's_pressure_from_start_to_top_GPa": 1.54}}, {"cell": 2, "solution_energy_eV": {"r²SCAN": 1.98, "PBEsol": 1.98, "RPBE": 2.02}, "barrier_eV": {"r²SCAN": 1.42, "PBEsol": 1.24, "RPBE": 1.27}, "top_over_the_element_eV": {"r²SCAN": 3.4, "PBEsol": 3.22, "RPBE": 3.28}, "end_over_start_eV": {"r²SCAN": 0.36, "PBEsol": 0.22, "RPBE": 0.14}, "log10_of_the_hop's_rate_per_s": {"100 °C": {"r²SCAN": -6.3, "PBEsol": -3.9, "RPBE": -4.2, "spread": 2.4}, "400 °C": {"r²SCAN": 2.5, "PBEsol": 3.8, "RPBE": 3.7, "spread": 1.3}}, "host_settled_by_eV": {"r²SCAN": 0.21}, "in_r²SCAN": {"start's_distance_from_the_void_Å": 0.8, "at_the_start": {"neighbours": {"W": {"count": 9, "shortest_Å": 2.37, "mean_Å": 2.68}}, "charge_e": -0.23, "volume_Å³": 11.8, "moment_μB": 0.0}, "host_atoms_displaced_over_1_Å_at_the_start": {"W": 1}, "rise_in_the_cell's_pressure_on_insertion_GPa": 3.07, "estimated_change_at_a_relaxed_volume_eV": {"solution_energy": -0.24, "barrier": -0.05}, "at_the_top": {"neighbours": {"N": {"count": 1, "shortest_Å": 2.27, "mean_Å": 2.27}, "W": {"count": 8, "shortest_Å": 2.5, "mean_Å": 2.72}}, "charge_e": -0.2, "volume_Å³": 12.5, "moment_μB": 0.0}, "moving_most_across_the_top": "the guest", "at_the_end": {"neighbours": {"N": {"count": 1, "shortest_Å": 2.37, "mean_Å": 2.37}, "W": {"count": 9, "shortest_Å": 2.59, "mean_Å": 2.8}}, "charge_e": -0.01, "volume_Å³": 13.3, "moment_μB": 0.0}, "jump_Å": 2.18, "neighbours_left_behind": 4, "other_atoms_that_moved_over_1_Å": ["W 2.3"], "band": [[0.0, 0.0], [0.1, 0.19], [0.1, 0.49], [0.4, 1.03], [0.8, 1.34], [1.1, 1.27], [1.5, 0.58], [1.8, 0.48], [2.0, 0.44], [2.1, 0.41], [2.2, 0.25]], "other_bands'_tops_eV": ["1.38", "1.47", "1.47", "1.47 (unfinished)", "1.79 (unfinished)", "1.94 (unfinished)"], "moved_with_spin": false, "rise_in_the_cell's_pressure_from_start_to_top_GPa": 0.42}}, {"cell": 2, "solution_energy_eV": {"r²SCAN": -0.05, "PBEsol": -0.07, "RPBE": 0.1}, "barrier_eV": {"r²SCAN": 2.14, "PBEsol": 2.08, "RPBE": 2.08}, "top_over_the_element_eV": {"r²SCAN": 2.09, "PBEsol": 2.01, "RPBE": 2.17}, "end_over_start_eV": {"r²SCAN": 1.96, "PBEsol": 1.83, "RPBE": 1.79}, "log10_of_the_hop's_rate_per_s": {"100 °C": {"r²SCAN": -16.0, "PBEsol": -15.2, "RPBE": -15.1, "spread": 0.9}, "400 °C": {"r²SCAN": -2.9, "PBEsol": -2.4, "RPBE": -2.4, "spread": 0.5}}, "host_settled_by_eV": {"r²SCAN": 0.21}, "in_r²SCAN": {"start's_distance_from_the_void_Å": 3.3, "at_the_start": {"neighbours": {"W": {"count": 9, "shortest_Å": 2.44, "mean_Å": 2.68}}, "charge_e": -0.47, "volume_Å³": 13.1, "moment_μB": 0.0}, "host_atoms_displaced_over_1_Å_at_the_start": {"W": 1}, "rise_in_the_cell's_pressure_on_insertion_GPa": 2.62, "estimated_change_at_a_relaxed_volume_eV": {"solution_energy": -0.19, "barrier": -0.01}, "at_the_top": {"neighbours": {"N": {"count": 2, "shortest_Å": 1.93, "mean_Å": 1.96}, "W": {"count": 8, "shortest_Å": 2.43, "mean_Å": 2.76}}, "charge_e": 0.38, "volume_Å³": 10.8, "moment_μB": 0.0}, "moving_most_across_the_top": "the guest", "at_the_end": {"neighbours": {"N": {"count": 2, "shortest_Å": 1.93, "mean_Å": 1.97}, "W": {"count": 7, "shortest_Å": 2.49, "mean_Å": 2.65}}, "charge_e": 0.32, "volume_Å³": 10.6, "moment_μB": 0.0}, "jump_Å": 2.39, "neighbours_left_behind": 6, "other_atoms_that_moved_over_1_Å": [], "band": [[0.0, 0.0], [0.5, 0.43], [0.9, 1.14], [1.5, 2.0], [2.1, 2.2], [2.4, 2.02], [2.4, 2.02]], "band's_warnings": ["neb_end_point"], "other_bands'_tops_eV": ["2.20", "3.56 (unfinished)", "3.58 (unfinished)"], "moved_with_spin": false, "rise_in_the_cell's_pressure_from_start_to_top_GPa": 0.06}}, {"cell": 3, "solution_energy_eV": {"RPBE": -0.28}, "end_over_start_eV": {"PBEsol": 1.06, "RPBE": 0.94}, "log10_of_the_hop's_rate_per_s": {"100 °C": {"r²SCAN": -9.6, "PBEsol": -7.8, "RPBE": -5.4, "spread": 4.2}, "400 °C": {"r²SCAN": 0.7, "PBEsol": 1.7, "RPBE": 3.0, "spread": 2.3}}, "in_r²SCAN": {"start's_distance_from_the_void_Å": 0.3, "at_the_start": {"neighbours": {"N": {"count": 1, "shortest_Å": 1.99, "mean_Å": 1.99}, "W": {"count": 8, "shortest_Å": 2.64, "mean_Å": 2.85}}, "charge_e": 0.36, "volume_Å³": 11.4, "moment_μB": 0.0}, "host_atoms_displaced_over_1_Å_at_the_start": {"N": 1, "W": 3}, "rise_in_the_cell's_pressure_on_insertion_GPa": 1.43, "estimated_change_at_a_relaxed_volume_eV": {"solution_energy": -0.03, "barrier": -0.1}, "at_the_top": {"neighbours": {"W": {"count": 9, "shortest_Å": 2.42, "mean_Å": 2.74}}, "charge_e": -0.25, "volume_Å³": 13.3, "moment_μB": 0.0}, "moving_most_across_the_top": "the guest", "at_the_end": {"neighbours": {"W": {"count": 10, "shortest_Å": 2.44, "mean_Å": 2.7}}, "charge_e": -0.32, "volume_Å³": 12.3, "moment_μB": 0.0}, "jump_Å": 4.03, "neighbours_left_behind": 7, "other_atoms_that_moved_over_1_Å": ["N 1.5"], "band": [[0.0, 0.0], [0.2, 0.13], [1.2, 0.77], [1.9, 0.66], [1.9, 0.44], [1.9, 0.21], [2.5, 0.79], [3.0, 1.59], [3.5, 1.75], [3.9, 1.3], [4.0, 1.07]], "band's_warnings": ["neb_end_point"], "other_bands'_tops_eV": ["2.05", "2.27 (unfinished)", "2.45 (unfinished)", "2.62 (unfinished)", "3.03 (unfinished)"], "moved_with_spin": false, "rise_in_the_cell's_pressure_from_start_to_top_GPa": 1.53}}, {"cell": 3, "solution_energy_eV": {"PBEsol": -0.7, "RPBE": -0.21}, "barrier_eV": {"PBEsol": 2.73, "RPBE": 2.62}, "top_over_the_element_eV": {"PBEsol": 2.03, "RPBE": 2.41}, "end_over_start_eV": {"PBEsol": 2.16, "RPBE": 2.12}, "log10_of_the_hop's_rate_per_s": {"100 °C": {"r²SCAN": -26.5, "PBEsol": -24.0, "RPBE": -22.5, "spread": 4.0}, "400 °C": {"r²SCAN": -8.7, "PBEsol": -7.3, "RPBE": -6.5, "spread": 2.2}}, "in_r²SCAN": {"start's_distance_from_the_void_Å": 0.8, "at_the_start": {"neighbours": {"N": {"count": 1, "shortest_Å": 2.11, "mean_Å": 2.11}, "W": {"count": 10, "shortest_Å": 2.55, "mean_Å": 2.74}}, "charge_e": -0.05, "volume_Å³": 11.5, "moment_μB": 0.0}, "host_atoms_displaced_over_1_Å_at_the_start": {"N": 1}, "rise_in_the_cell's_pressure_on_insertion_GPa": 1.48, "estimated_change_at_a_relaxed_volume_eV": {"solution_energy": -0.03, "barrier": -0.03}, "at_the_top": {"neighbours": {"N": {"count": 1, "shortest_Å": 1.9, "mean_Å": 1.9}, "W": {"count": 8, "shortest_Å": 2.4, "mean_Å": 2.84}}, "charge_e": 0.25, "volume_Å³": 12.4, "moment_μB": 0.0, "atoms_near": "N 1.34 -1.17 0.67; W -1.41 1.44 -1.32; W -2.39 -0.17 1.07; W 1.14 0.62 -2.35; W 2.03 0.37 1.74; N -0.89 -1.07 2.41; W 0.79 -2.82 -0.50; W -1.51 2.39 1.18; W -0.25 0.73 3.03; W 2.95 -0.89 -0.59; W -2.35 -2.27 -0.69; W 1.21 -2.14 2.43; W 2.86 2.07 0.11; W 0.22 3.47 -0.92"}, "moving_most_across_the_top": "the guest", "at_the_end": {"neighbours": {"N": {"count": 1, "shortest_Å": 2.15, "mean_Å": 2.15}, "W": {"count": 9, "shortest_Å": 2.46, "mean_Å": 2.7}}, "charge_e": 0.07, "volume_Å³": 11.5, "moment_μB": 0.0}, "jump_Å": 2.73, "neighbours_left_behind": 6, "other_atoms_that_moved_over_1_Å": ["W 2.2"], "band": [[0.0, 0.0], [0.0, 0.07], [0.2, 0.37], [0.3, 1.68], [0.6, 2.17], [1.1, 2.69], [1.8, 3.09], [2.3, 2.86], [2.7, 2.56]], "other_bands'_tops_eV": ["3.09", "3.09", "3.10", "4.42 (unfinished)"], "moved_with_spin": false, "rise_in_the_cell's_pressure_from_start_to_top_GPa": 0.57}}], "run_times": ["a search for paths on the learned potential PET-MAD-S 1.6 (101 atoms): 4,028 s on 16 vCPUs (Intel Xeon).", "r²SCAN relaxations and elastic bands in our DFT code, for a guest in a void, 19 runs (101 atoms): 29 to 120 s each on one H100.", "searches for saddles and their ends with a learned potential, and not DFT, 8 runs (101 atoms): 67 to 149 s each on one shared H100.", "a search for paths on the learned potential PET-MAD-S 1.6, 4 runs (101 atoms): 1,094 to 2,642 s each on 4 vCPUs (AMD EPYC, AMD EPYC 9755).", "searches for lower electronic states, and single points in r²SCAN, PBEsol and RPBE, in our DFT code, 9 runs (100 to 101 atoms): 31 to 108 s each on one H100.", "r²SCAN relaxation of an element's crystal in our DFT code (2 atoms): 9 s on 8 vCPUs (AMD EPYC).", "PBEsol relaxation of an element's crystal in our DFT code (2 atoms): 6 s on 8 vCPUs (AMD EPYC).", "RPBE relaxation of an element's crystal in our DFT code (2 atoms): 7 s on 8 vCPUs (AMD EPYC).", "searches for lower electronic states, and single points in r²SCAN, PBEsol and RPBE, in our DFT code, 3 runs (100 atoms): 28 to 32 s each on one H200."]}